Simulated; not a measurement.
{"formula": "YBiO4", "space_group": "P2_1/c", "property": "Seebeck coefficient against doping and temperature", "of": {"carriers": "holes"}, "method": {"name": "Boltzmann equation at a constant relaxation time, on HSE06's bands with spin–orbit coupling, as our own script fitted them to its levels and r²SCAN's", "program": "The DFT code and BoltzTraP2 26.3.1", "known_error": "In our only tests with gaps over 1 eV in r²SCAN, on three oxides and TiCoSb, whose gaps reach 2.2 eV, it fell short of all 14 measured coefficients, typically by a third."}, "notes": ["BoltzTraP2 interpolated the bands from 140 k-points that symmetry leaves distinct, and misses further points near the edges by about 4 meV.", "Each mass is that of one parabolic band with as many holes and the same conductivity or Seebeck coefficient.", "The values without an axis are for grains of all orientations side by side. In so low a symmetry the axes are the conductivity's principal ones, which are found anew at each doping and temperature.", "While one sign of carrier conducts, the coefficient depends on how the relaxation time changes with energy, and not on its length. The second set of values has scattering in proportion to the density of states, which in doped crystals missed measurements by more, nearly always falling short, and sometimes had the wrong sign.", "Doping only moves the Fermi level in the static crystal's bands, which is crude at 10²¹ per cm³. Phonon drag and polarons are left out, and whether the crystal can be so doped or so heated isn't calculated.", "The remaining notes are on the crystal's structure and ground state.", "The gap in r²SCAN is typically 20 to 30% too narrow, by our tests."], "caution": "Some of these results are doubtful; see the notes after them.", "values": {"net_doping_per_cm3": [1e+18, 1e+19, 1e+20, 1e+21], "seebeck_coefficient_microvolt_per_K": {"300 K": [729, 530, 334, 150], "600 K": [818, 619, 422, 229], "900 K": [865, 667, 469, 273]}, "seebeck_coefficient_with_scattering_by_density_of_states_microvolt_per_K": {"300 K": [675, 477, 282, 108], "600 K": [764, 566, 368, 176], "900 K": [816, 618, 420, 225]}, "seebeck_coefficient_by_axis_microvolt_per_K": {"best conducting": {"300 K": [755, 557, 359, 168], "600 K": [833, 635, 437, 242], "900 K": [874, 676, 478, 281]}, "second": {"300 K": [710, 512, 315, 133], "600 K": [796, 598, 400, 208], "900 K": [847, 648, 450, 255]}, "third": {"300 K": [704, 506, 310, 134], "600 K": [810, 612, 415, 226], "900 K": [869, 670, 472, 278]}}, "conductivity_over_relaxation_time_1e18_per_ohm_m_s": {"300 K": [0.0054, 0.054, 0.53, 4.7], "600 K": [0.0039, 0.039, 0.39, 3.7], "900 K": [0.0031, 0.031, 0.31, 2.9]}, "conductivity_over_relaxation_time_by_axis_1e18_per_ohm_m_s": {"best conducting": {"300 K": [0.0071, 0.071, 0.71, 7.1], "600 K": [0.0061, 0.061, 0.61, 5.9], "900 K": [0.0051, 0.051, 0.5, 4.9]}, "second": {"300 K": [0.0062, 0.062, 0.6, 4.9], "600 K": [0.0038, 0.038, 0.38, 3.4], "900 K": [0.0027, 0.027, 0.27, 2.5]}, "third": {"300 K": [0.0029, 0.029, 0.28, 2.2], "600 K": [0.0019, 0.019, 0.19, 1.7], "900 K": [0.0014, 0.014, 0.14, 1.4]}}, "fermi_level_below_the_valence_band_top_eV": {"300 K": [-0.16, -0.1, -0.04, 0.04], "600 K": [-0.38, -0.26, -0.14, -0.01], "900 K": [-0.62, -0.44, -0.27, -0.08]}, "conductivity_mass_in_electron_masses": {"300 K": [5.2, 5.2, 5.3, 6.0], "600 K": [7.2, 7.2, 7.2, 7.7], "900 K": [9.2, 9.2, 9.2, 9.6]}, "seebeck_mass_in_electron_masses": {"300 K": [6.2, 6.2, 6.2, 6.1], "600 K": [6.2, 6.2, 6.2, 6.1], "900 K": [5.9, 5.9, 5.9, 5.9]}, "highest_power_factor_over_relaxation_time_1e10_W_per_m_K2_s": {"300 K": 11, "600 K": 19, "900 K": 22}, "doping_at_that_power_factor_per_cm3": {"300 K": 8e+20, "600 K": 1e+21, "900 K": 1e+21}, "seebeck_coefficient_at_that_power_factor_microvolt_per_K": {"300 K": 164, "600 K": 229, "900 K": 273}, "gap_of_these_bands_eV": 2.29}, "structure": {"cell": {"a": 7.716, "b": 5.446, "c": 7.712, "beta": 96.36}, "sites": [["Y", "4e", 0.1343, 0.2315, 0.3858], ["Bi", "4e", 0.3389, 0.7275, 0.1795], ["O", "4e", 0.1085, 0.5074, 0.1663], ["O", "4e", 0.1623, 0.0037, 0.112], ["O", "4e", 0.3296, 0.5941, 0.9249], ["O", "4e", 0.419, 0.0986, 0.8215]], "relaxed_in": "r²SCAN", "starting_structure": "a calculated one from the Alexandria database"}, "ground_state": {"method": "r²SCAN", "program": "dft", "energy_above_hull_meV_per_atom": 0, "magnetic_order": "none"}, "notes_on_the_results": {"notes": ["The holes are so heavy that they may hop rather than move in bands, which the calculation assumes.", "The bands are r²SCAN's, corrected by a fit to HSE06's own levels at 50 k-points. Near the edges the fit misses a point that is left out of it by about 12 meV, on average.", "The bands have a gap of 2.29 eV, against a gap of 1.42 eV in r²SCAN with spin–orbit coupling.", "Within 0.3 eV of their top, the valence bands have maxima at a point near k = (0.25, 0, 0.31) (2 valleys), at the zone-boundary point k = (0, 0, 0.5) (one valley, 0.12 eV lower), at a point near k = (0.29, 0.5, 0.23) (2 valleys, 0.13 eV lower), at the zone-boundary point k = (0, 0, 0.5) (one valley, 0.13 eV lower) and further off at other points. Here k is in the reciprocal axes of the conventional cell. Near the valence band's top the fit misses one of HSE06's own levels by 48 meV, so a valley there may be only the fit's, and the holes' masses and coefficients may be well off. Valleys with a barrier of under 15 meV between them count as one.", "The highest power factor is sought among the dopings of 10¹⁷ to 10²¹ per cm³ that give the coefficient the carriers' own sign, and leave the Fermi level within 0.5 eV of the gap. At 600 and 900 K it is still rising at one of those limits."]}, "run_times": {"this_property": ["r²SCAN+SOC single point with band energies, 6 runs (24 atoms, 32 k-points): from 9 s (bands at 8 k-points) to 58 s (bands at 47 k-points) on 16 vCPUs, summing to 3.3 min.", "Gaussian-process model of a hybrid's correction to the bands, 4 runs: 1 to 2 s each on 4 vCPUs (Intel Xeon), summing to 7 s.", "HSE06+SOC single point with band energies, 7 runs (24 atoms, 18 k-points, bands at 6 k-points, light settings): 61 s to 3.6 min each on 32 vCPUs, summing to 15 min.", "BoltzTraP2, band interpolation and Boltzmann transport (24 atoms, 22 bands, 140 irreducible k-points): 6 s on 4 vCPUs (Intel Xeon).", "BoltzTraP2, band interpolation and search for valleys (24 atoms, 22 bands, 140 irreducible k-points): 2 s on 4 vCPUs (Intel Xeon).", "Together these used 9.1 vCPU-hours."]}}